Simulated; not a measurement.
{"material": "amorphous TiZrO₄ on InAlAs₂", "family": "amorphous insulators on silicon, germanium and other cubic channels", "design": {"channel": "InAlAs2", "host": "Ti", "guest": "Zr", "share": 0.5, "nitrogen": 0}, "what": "one cell of amorphous TiZrO₄", "formula": "Ti17Zr17O68", "method": "Quenched from the melt with the learned potential PET-MAD, which also gave the vibrations, and relaxed with its cell in r²SCAN (our DFT code). The gap with vibrations is from one snapshot, so its difference from the gap at rest is noisy. A gap is at Γ. It passes over one filled level for every 20 anions, and up to as many empty ones that are spread over fewer than ten atoms. The optical permittivity is from r²SCAN in VASP.", "check_against_measurements": {"summary": "This method failed its check, against internal photoemission from one group on 12 channels and photoemission from seven groups on silicon. Between channels, a change in the insulator's conduction edge over the channel's valence edge was 0.68 eV off (root mean square), where 0.5 was allowed and predicting no change gives 0.70. A change of insulator was 0.69 eV off for electrons, against 0.64, and 0.87 for holes, against 0.92. Without silica, both were about twice as far off as predicting no change. Against internal photoemission, the conduction edges of insulators other than silica lay 0.5 eV too low on silicon, on average, and 0.5 eV too high on germanium. Barriers for holes were 0.7 eV too high on average, and Al₂O₃'s and HfO₂'s on silicon 0.9 to 2.3 eV too high. Nine of the alloy channels weren't compared, SiGe among them. The channel's gap, which the barrier for electrons subtracts, is unchecked, as are the density, the permittivity and the bonds.", "properties": {}}, "caveats": ["By our own rule, a cell is partly crystallised if its cations' strongest Bragg peak is over half a perfect crystal's. Glassy ones have 0.15 to 0.4 of it, and some lie between.", "The hybrid's gaps of these glasses can miss those of real films by about 2 eV either way. Silica's is 9.9 eV against a measured 8.9 (Afanas'ev and Stesmans, 2000)."], "quench_ps": 13.8, "partly_crystallised": false, "density_g_cm3": 4.396, "optical_permittivity_zz": 4.543, "gap_ev": {"r2scan": 3.377, "hse06": 4.572, "dielectric_dependent_pbe0": 5.055, "dielectric_dependent_pbe0_with_vibrations": 5.098}, "cations": {"Ti": {"anions_around": 5.824, "median_bond_angstrom": 1.943}, "Zr": {"anions_around": 6.353, "median_bond_angstrom": 2.116}}, "largest_force_left_ev_angstrom": 0.026, "structure_from_learned_potential": {"lattice_angstrom": [[10.94, 0.0, 0.0], [0.0, 10.94, 0.0], [0.0, 0.0, 10.94]], "sites_fractional": [["O", 0.6856, 0.0093, 0.0974], ["O", 0.2844, 0.284, 0.978], ["O", 0.2198, 0.8018, 0.1837], ["O", 0.0295, 0.675, 0.1292], ["Zr", 0.6427, 0.0443, 0.5181], ["O", 0.6099, 0.1585, 0.9323], ["O", 0.8627, 0.5206, 0.223], ["O", 0.8502, 0.0376, 0.8356], ["O", 0.8361, 0.9271, 0.5182], ["Zr", 0.0252, 0.8502, 0.1908], ["Ti", 0.8613, 0.6246, 0.0969], ["Ti", 0.504, 0.008, 0.0093], ["O", 0.2881, 0.0174, 0.5915], ["O", 0.6137, 0.8278, 0.2777], ["Ti", 0.6992, 0.129, 0.7961], ["O", 0.5115, 0.4256, 0.762], ["O", 0.825, 0.2167, 0.1997], ["Ti", 0.118, 0.5486, 0.9142], ["Zr", 0.4566, 0.2775, 0.5894], ["O", 0.7619, 0.525, 0.7913], ["O", 0.3402, 0.7308, 0.4207], ["O", 0.1677, 0.4758, 0.0595], ["O", 0.0669, 0.618, 0.7531], ["O", 0.0123, 0.9583, 0.6713], ["Ti", 0.2002, 0.6232, 0.1427], ["O", 0.7449, 0.7549, 0.7176], ["Ti", 0.807, 0.3145, 0.5805], ["Zr", 0.4401, 0.7775, 0.2612], ["O", 0.713, 0.0498, 0.3445], ["O", 0.0457, 0.7975, 0.374], ["O", 0.2335, 0.5597, 0.5947], ["O", 0.4364, 0.8705, 0.0969], ["O", 0.3022, 0.2148, 0.4737], ["O", 0.5013, 0.1343, 0.1589], ["Zr", 0.2611, 0.8746, 0.006], ["Ti", 0.3501, 0.8766, 0.5357], ["O", 0.9546, 0.8287, 0.8371], ["Ti", 0.8466, 0.8963, 0.7082], ["Zr", 0.1683, 0.6675, 0.4529], ["Zr", 0.6707, 0.226, 0.1112], ["Zr", 0.8507, 0.6147, 0.6369], ["O", 0.6917, 0.976, 0.6972], ["Ti", 0.178, 0.1441, 0.5638], ["O", 0.1575, 0.5578, 0.2985], ["O", 0.3494, 0.0324, 0.9614], ["Zr", 0.5633, 0.8166, 0.7267], ["Zr", 0.3899, 0.1275, 0.3071], ["Ti", 0.2003, 0.2655, 0.1424], ["Zr", 0.6021, 0.5323, 0.4637], ["O", 0.9432, 0.5356, 0.9579], ["O", 0.7988, 0.2642, 0.757], ["O", 0.0691, 0.3118, 0.2367], ["O", 0.3863, 0.9495, 0.3563], ["O", 0.9537, 0.7605, 0.6066], ["O", 0.9004, 0.327, 0.4305], ["O", 0.1998, 0.6887, 0.9644], ["O", 0.9139, 0.4342, 0.6621], ["O", 0.5497, 0.9163, 0.8775], ["O", 0.8017, 0.1546, 0.536], ["O", 0.2311, 0.12, 0.2029], ["O", 0.5211, 0.1669, 0.4455], ["O", 0.0751, 0.1781, 0.9672], ["Zr", 0.992, 0.4493, 0.3253], ["Ti", 0.7388, 0.9219, 0.2211], ["O", 0.3334, 0.2664, 0.7423], ["Zr", 0.4605, 0.4561, 0.1886], ["O", 0.607, 0.3577, 0.2214], ["O", 0.515, 0.6593, 0.8311], ["O", 0.0874, 0.9427, 0.0395], ["O", 0.4384, 0.4512, 0.5316], ["O", 0.3706, 0.6238, 0.1506], ["O", 0.5609, 0.6463, 0.5949], ["O", 0.6564, 0.3641, 0.5422], ["O", 0.1245, 0.314, 0.5883], ["O", 0.492, 0.4286, 0.0051], ["O", 0.0674, 0.3892, 0.8233], ["O", 0.7032, 0.6213, 0.0398], ["O", 0.8436, 0.7944, 0.1518], ["O", 0.1836, 0.8915, 0.8289], ["O", 0.3776, 0.7717, 0.6763], ["Ti", 0.8638, 0.4068, 0.8566], ["Zr", 0.4048, 0.5793, 0.6793], ["O", 0.3341, 0.3307, 0.2305], ["O", 0.2889, 0.4988, 0.8296], ["O", 0.5835, 0.1647, 0.6721], ["O", 0.754, 0.3651, 0.9718], ["Ti", 0.1653, 0.2519, 0.8525], ["O", 0.7779, 0.5796, 0.4817], ["Ti", 0.0939, 0.4603, 0.64], ["Ti", 0.3884, 0.3723, 0.8687], ["Zr", 0.6186, 0.5337, 0.9094], ["Ti", 0.0887, 0.7906, 0.7327], ["O", 0.0574, 0.0761, 0.4607], ["O", 0.5269, 0.5888, 0.3085], ["O", 0.026, 0.5413, 0.497], ["O", 0.1693, 0.8178, 0.5702], ["Ti", 0.9987, 0.9099, 0.4996], ["O", 0.1277, 0.1328, 0.7441], ["O", 0.5219, 0.9053, 0.5577], ["Zr", 0.8799, 0.1441, 0.3539], ["Zr", 0.0328, 0.0158, 0.8685], ["O", 0.9191, 0.9824, 0.2687]]}, "structure_after_r2scan": {"lattice_angstrom": [[11.193, -0.231, 0.114], [-0.231, 11.015, -0.248], [0.114, -0.248, 10.589]], "sites_fractional": [["O", 0.6628, 0.9543, 0.0773], ["O", 0.2723, 0.2846, 0.9858], ["O", 0.2129, 0.8019, 0.184], ["O", 0.0216, 0.6856, 0.0903], ["Zr", 0.6649, 0.0282, 0.5126], ["O", 0.6184, 0.1487, 0.9384], ["O", 0.8699, 0.52, 0.2135], ["O", 0.8576, 0.0426, 0.8451], ["O", 0.8476, 0.93, 0.529], ["Zr", 0.0294, 0.8569, 0.1995], ["Ti", 0.8455, 0.6334, 0.1021], ["Ti", 0.5093, 0.0013, 0.006], ["O", 0.3142, 0.0169, 0.6137], ["O", 0.5975, 0.8197, 0.2942], ["Ti", 0.7137, 0.1216, 0.8004], ["O", 0.5123, 0.4152, 0.7582], ["O", 0.7971, 0.2151, 0.1806], ["Ti", 0.0665, 0.5849, 0.9281], ["Zr", 0.4899, 0.2691, 0.5818], ["O", 0.7457, 0.5183, 0.7716], ["O", 0.33, 0.7282, 0.4189], ["O", 0.1371, 0.486, 0.0395], ["O", 0.0647, 0.6266, 0.7539], ["O", 0.0179, 0.9648, 0.6826], ["Ti", 0.1987, 0.6312, 0.127], ["O", 0.7515, 0.7504, 0.7151], ["Ti", 0.8049, 0.3102, 0.5739], ["Zr", 0.4287, 0.7713, 0.2597], ["O", 0.7399, 0.0274, 0.3283], ["O", 0.0489, 0.7995, 0.3782], ["O", 0.2332, 0.5614, 0.5898], ["O", 0.4269, 0.8673, 0.0963], ["O", 0.333, 0.2101, 0.4744], ["O", 0.5126, 0.1405, 0.1635], ["Zr", 0.2609, 0.8868, 0.0065], ["Ti", 0.3572, 0.8736, 0.5469], ["O", 0.9586, 0.8367, 0.8484], ["Ti", 0.8534, 0.8951, 0.712], ["Zr", 0.1613, 0.6727, 0.4582], ["Zr", 0.6499, 0.2637, 0.1089], ["Zr", 0.8519, 0.6151, 0.6223], ["O", 0.7005, 0.9682, 0.7023], ["Ti", 0.2204, 0.1524, 0.5973], ["O", 0.1423, 0.5717, 0.2846], ["O", 0.356, 0.0388, 0.9739], ["Zr", 0.5691, 0.8022, 0.7159], ["Zr", 0.4, 0.1115, 0.3165], ["Ti", 0.1928, 0.2439, 0.1553], ["Zr", 0.603, 0.5223, 0.4402], ["O", 0.8997, 0.5591, 0.946], ["O", 0.8119, 0.2594, 0.7544], ["O", 0.0518, 0.2847, 0.2508], ["O", 0.3847, 0.9407, 0.3627], ["O", 0.9612, 0.7633, 0.6056], ["O", 0.8876, 0.3384, 0.4172], ["O", 0.2037, 0.6979, 0.9538], ["O", 0.9101, 0.4359, 0.6517], ["O", 0.5297, 0.9111, 0.8622], ["O", 0.8179, 0.1542, 0.5121], ["O", 0.2418, 0.1096, 0.2117], ["O", 0.5459, 0.1432, 0.4381], ["O", 0.0556, 0.1994, 0.0044], ["Zr", 0.9941, 0.4504, 0.3148], ["Ti", 0.7152, 0.8982, 0.2134], ["O", 0.3657, 0.2313, 0.7239], ["Zr", 0.4387, 0.4585, 0.1885], ["O", 0.5882, 0.3823, 0.2494], ["O", 0.5133, 0.6478, 0.827], ["O", 0.0906, 0.9565, 0.0512], ["O", 0.4464, 0.4376, 0.521], ["O", 0.3599, 0.6169, 0.1357], ["O", 0.559, 0.6365, 0.5823], ["O", 0.6624, 0.3649, 0.5331], ["O", 0.1429, 0.3198, 0.6008], ["O", 0.4943, 0.4085, 0.0076], ["O", 0.0343, 0.4114, 0.8319], ["O", 0.6899, 0.6248, 0.0505], ["O", 0.8488, 0.799, 0.1777], ["O", 0.1834, 0.9107, 0.8316], ["O", 0.3834, 0.7596, 0.6736], ["Ti", 0.849, 0.4135, 0.8411], ["Zr", 0.4046, 0.5648, 0.6697], ["O", 0.3058, 0.345, 0.2344], ["O", 0.2825, 0.4502, 0.8031], ["O", 0.6177, 0.1614, 0.6635], ["O", 0.7359, 0.376, 0.9649], ["Ti", 0.1326, 0.2906, 0.893], ["O", 0.7734, 0.5875, 0.465], ["Ti", 0.097, 0.4617, 0.6457], ["Ti", 0.3858, 0.3449, 0.8534], ["Zr", 0.6116, 0.5283, 0.906], ["Ti", 0.0891, 0.8007, 0.7369], ["O", 0.1085, 0.0755, 0.5009], ["O", 0.505, 0.5961, 0.3066], ["O", 0.027, 0.5367, 0.4935], ["O", 0.1772, 0.8256, 0.5772], ["Ti", 0.0115, 0.9296, 0.4981], ["O", 0.1337, 0.1615, 0.7789], ["O", 0.532, 0.8973, 0.5547], ["Zr", 0.8871, 0.1609, 0.325], ["Zr", 0.0369, 0.0272, 0.8805], ["O", 0.9787, 0.0049, 0.3099]]}, "run_times": ["r²SCAN and HSE06 on the channel's crystal in our DFT code (8 atoms): 322 s on 16 vCPUs (Intel Xeon).", "melt, quench and vibrations of the glass with PET-MAD, 6 runs (102 atoms): 2,194 to 2,391 s each on 4 vCPUs (AMD EPYC).", "r²SCAN relaxation of the glass in our DFT code, 6 runs (102 atoms): 197 to 499 s each on 16 vCPUs (AMD EPYC, Intel Xeon).", "levels of the glass in our DFT code, once with HSE06 and twice with dielectric-dependent PBE0, 6 runs (102 atoms): 235 to 351 s each on 16 vCPUs (AMD EPYC, Intel Xeon).", "melt and quench of the insulator on the channel with PET-MAD, 10 runs (238 atoms): 1,119 to 3,636 s each on 16 vCPUs (AMD EPYC).", "r²SCAN relaxation of the stack in our DFT code, 10 runs (238 atoms): 207 to 427 s each on 16 vCPUs (AMD EPYC, Intel Xeon)."]}